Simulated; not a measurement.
{"formula": "Cs6WAs4", "space_group": "P6_3mc", "property": "relaxed structure and formation energy", "method": {"name": "r²SCAN+rVV10", "program": "dft"}, "notes": ["A learned potential took the relaxation's first steps, and DFT finished it. No distortion of lower symmetry was looked for, except any that an order of spins or orbitals brings, so the crystal may be unstable against one.", "The values with spin–orbit coupling rest on a further run, with no atom moved. All the others leave it out.", "The hull is built from a list of measured and predicted phases of these elements, in the same method. Most of those were relaxed by a learned potential and then loosely by DFT, which in a few left the potential's cell as it was.", "In our tests the cohesive energies of 22 transition metals missed by 0.4 eV per atom on average, and a compound carries its elements' errors in proportion.", "A label such as Cs1 counts that element's sites, in the structure's order.", "The formation energy is relative to bcc Cs, bcc W and grey As.", "Our list of phases has no other structure of this formula, so none was compared."], "caution": "Some of these results are doubtful; see the notes after them.", "structure": {"cell": {"a": 10.889, "c": 8.842}, "sites": [["Cs", "6c", 0.1454, 0.8546, 0], ["Cs", "6c", 0.4634, 0.5366, 0.309], ["W", "2b", "1/3", "2/3", 0.7079], ["As", "2b", "1/3", "2/3", 0.9787], ["As", "6c", 0.2119, 0.7881, 0.6226]], "relaxed_in": "r²SCAN+rVV10", "before_relaxation": {"source": "a calculated one from the Alexandria database", "space_group": "P6_3mc", "cell": {"a": 11.089, "c": 8.991}, "sites": [["Cs", "6c", 0.1466, 0.8534, 0], ["Cs", "6c", 0.4646, 0.5354, 0.3167], ["W", "2b", "1/3", "2/3", 0.7129], ["As", "2b", "1/3", "2/3", 0.983], ["As", "6c", 0.2128, 0.7872, 0.6275]]}}, "values": {"formation_energy_eV_per_atom": -0.574, "energy_above_hull_meV_per_atom": 0, "cohesive_energy_eV_per_atom": 2.87, "band_gap_eV": 0.53, "gap_is_direct": false, "least_direct_gap_eV": 0.66, "density_g_per_cm3": 4.69, "volume_Å3_per_atom": 41.27, "magnetic_order": "none", "formation_energy_with_spin_orbit_eV_per_atom": -0.571, "band_gap_with_spin_orbit_eV": 0.51, "least_direct_gap_with_spin_orbit_eV": 0.63, "dimensions_of_bonding": 3, "is_polar": true, "nearest_neighbours_Å": {"W–As": 2.39, "Cs–As": 3.55}, "neighbours": {"Cs1": "4 As (1 at 3.55, 1 at 3.56 and 2 at 3.70 Å) [CsAs₄, with angles of 66, 102, 110 and 138°]", "Cs2": "6 As at 3.65 to 4.12 Å, 1 W at 3.94 Å and 6 Cs (2 at 4.06, 2 at 4.17 and 2 at 4.25 Å)", "W": "4 As (1 at 2.39 and 3 at 2.41 Å) [WAs₄ tetrahedron]", "As1": "1 W at 2.39 Å and 9 Cs (3 at 3.55, 3 at 3.81 and 3 at 4.12 Å)", "As2": "1 W at 2.41 Å and 7 Cs at 3.56 to 3.72 Å"}, "lowest_mixture_of_other_formulas": [{"formula": "Cs5As4", "space_group": "C2/m", "share_of_atoms": 0.545, "formation_energy_eV_per_atom": -0.624, "structure_is_by_analogy": true}, {"formula": "Cs2As", "space_group": "Pnma", "share_of_atoms": 0.364, "formation_energy_eV_per_atom": -0.535, "structure_is_by_analogy": true}, {"formula": "W", "share_of_atoms": 0.091}], "energy_above_that_mixture_meV_per_atom": -39}, "notes_on_the_results": {"notes": ["With a gap as narrow as this crystal's, r²SCAN+rVV10 can put the wrong valley lowest, as it does in Ge.", "The relaxed crystal is itself among the listed phases, one from Alexandria.", "No moments survive from a start with parallel spins.", "The band gap is indirect, from Γ to K. The least direct gap lies at a point near k = (0.13, 0, 0). Here k is in the reciprocal axes of the conventional cell.", "At its size, the gap in r²SCAN+rVV10 is typically 20 to 40% too narrow, by our tests, and can be under half the real one."], "on_the_method": {"known_error": "On compounds with a large volume per atom in our tests, it missed measured formation enthalpies by 0.06 eV per atom and volumes by 1.7% on average. Its competing phases and elements may have used any of our builds. Put on one zero, their energies agreed within 0.13 meV per atom in nine of ten, but about one magnetic run in fifty ended in another state."}}, "run_times": {"relaxation_and_ground_state": ["The learned potential PET-MAD, first guess at the structure, which DFT may not use (22 atoms): 18 s on 4 vCPUs (AMD EPYC).", "r²SCAN+rVV10 single point, 2 runs (22 atoms): 40 s (3×3×3 k-mesh) and 45 s (12 k-points, spin-polarised) on 4 vCPUs (Intel Xeon).", "r²SCAN+rVV10 single point (22 atoms, 96 k-points): 26 s on 16 vCPUs (Intel Xeon).", "r²SCAN+rVV10 relaxation, 2 runs (22 atoms): 33 s (80 k-points, 2 steps) and 41 s (36 k-points, 6 steps) on 16 vCPUs (Intel Xeon).", "r²SCAN+rVV10 single point with band energies, 2 runs (22 atoms, 36 k-points): 43 s (bands at 40 k-points) and 54 s (bands at 28 k-points) on 16 vCPUs (Intel Xeon).", "r²SCAN+rVV10+SOC single point with band energies (22 atoms, 3×3×3 k-mesh, bands at 11 k-points): 97 s on 16 vCPUs (Intel Xeon).", "Together these used 85 vCPU-minutes."]}}